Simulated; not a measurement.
{"formula": "CuNiTeO6", "space_group": "P4_2nm", "property": "Bader charges", "method": {"name": "r²SCAN+U (U = 3 eV on Cu and 2.4 eV on Ni), with Bader's analysis of the density", "program": "our DFT code", "known_error": "In our tests on over 100 crystals, our DFT code's and VASP's mean charges of an element differed by 0.01 e in the median, and by about 0.3 e at most, in perchlorates, where our DFT code's match a calculation with all the electrons."}, "notes": ["A Bader charge is not an oxidation state: in a salt it's usually smaller, and in an alloy it also counts how the atoms share the space.", "Our own script averages the atoms' charges, and gives any maximum of the density on a bond between two like atoms of a non-metal or metalloid to those atoms.", "Electrons between the atoms, as in an electride, count as an atom's unless the density has a maximum there.", "The values leave out spin–orbit coupling.", "The remaining notes are on the crystal's structure and ground state.", "r²SCAN+U can choose the wrong magnetic order, or give one to a crystal that really has none."], "caution": "The crystal's structure or ground state is in some doubt; see the notes after the results.", "structure": {"cell": {"a": 4.531, "c": 8.925}, "sites": [["Cu", "2a", 0, 0, 0], ["Ni", "2a", 0, 0, 0.3333], ["Te", "2a", 0, 0, 0.6682], ["O", "4c", 0.1946, 0.1946, 0.8312], ["O", "4c", 0.1905, 0.1905, 0.4994], ["O", "4c", 0.1952, 0.1952, 0.1696]], "relaxed_in": "r²SCAN+U (U = 3 eV on Cu and 2.4 eV on Ni)", "starting_structure": "a calculated one from the Alexandria database"}, "values": {"mean_charges_e": {"Cu": 1.5, "Ni": 1.55, "Te": 3.4, "O": -1.07}, "mean_basin_volumes_Å3": {"Cu": 7.6, "Ni": 7.4, "Te": 8.7, "O": 11.3}}, "ground_state": {"method": "r²SCAN+U", "program": "our DFT code", "energy_above_hull_meV_per_atom": 102, "magnetic_order": "ferrimagnetic"}, "notes_on_the_results": {"notes": ["The remaining notes are on the crystal's structure and ground state.", "The crystal comes out as a metal with its U, which suits insulators: a U favours moments, and an order of charges or orbitals that would open a gap can be missed."]}, "run_times": {"this_property": ["Our DFT code, r²SCAN+U single point with Bader charges (18 atoms, 486 k-points, spin-polarised): 2.9 min on 16 vCPUs (Intel Xeon)."]}}